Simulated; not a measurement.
{"formula": "Rb2CaH4", "space_group": "I4/mmm", "property": "phonon spectrum", "method": {"name": "harmonic phonons by finite displacements in r²SCAN", "program": "The DFT code for the forces and phonopy 4.13 for the interpolation, with our own scripts for the force constants and sums", "known_error": "In our tests of r²SCAN on insulators without moments, the highest optical frequency at Γ, without any longitudinal shift, was typically 1.3% from the measured one (91 crystals) and the entropy at 298 K 1.2% (62), with nine in ten within about 6 and 4%, but one soft polar mode was 30% too low."}, "notes": ["The force constants are from frozen waves at 14 distinct wavevectors, on a superlattice that is at least 24 Å across.", "The LO–TO splitting is from Born charges and ε∞ found by perturbation theory with r²SCAN.", "The optical frequencies at Γ are without the shift of the longitudinal modes.", "The sums over the modes are given whether or not the crystal survives to each temperature, and leave out anharmonicity and thermal expansion.", "An instability between the calculated wavevectors could be missed, as could a weak one to a uniform strain.", "The Debye temperature is that of a Debye spectrum with the same mean frequency, and can lie far from the usual one, which rests on the sound waves.", "The dispersion's lines are in the reciprocal axes of the conventional cell, and run from Γ up to the wave that doubles the primitive cell. A point with * is interpolated, which is least sure for the lowest branches, and can make a real mode imaginary. At ζ = 0 the longitudinal modes have their shift for that direction.", "Wavevectors q are in the reciprocal axes of the conventional cell.", "The remaining notes are on the crystal's structure and ground state.", "The gap in r²SCAN is typically 20 to 30% too narrow, by our tests."], "values": {"has_imaginary_modes": false, "highest_frequency_cm-1": 1325, "optical_frequencies_at_gamma_cm-1": [59, 59, 92, 116, 116, 131, 391, 391, 451, 451, 472, 474, 474, 598, 859, 961, 1162, 1162], "highest_longitudinal_frequency_at_gamma_cm-1": 1231, "frequencies_at_zone_boundary_cm-1": {"q = (0, 0, 1)": [34, 34, 52, 52, 72, 77, 117, 117, 131, 421, 421, 424, 424, 471, 473, 473, 712, 953, 1010, 1162, 1162], "q = (1/2, 0, 1/2)": [54, 55, 59, 64, 71, 84, 124, 144, 198, 334, 438, 456, 479, 499, 513, 672, 694, 879, 914, 1160, 1282], "q = (1/2, 1/2, 0)": [60, 63, 65, 70, 72, 73, 161, 206, 211, 258, 282, 346, 472, 531, 618, 637, 701, 858, 893, 1173, 1325]}, "dispersion_cm-1": {"(ζ, 0, 0)": {"ζ = 0": [0, 0, 0, 59, 59, 92, 116, 126, 131, 391, 417, 451, 451, 472, 474, 598, 703, 859, 961, 1162, 1231], "ζ = 1/4*": [39, 40, 57, 60, 61, 83, 120, 138, 167, 370, 411, 451, 456, 486, 513, 640, 699, 861, 939, 1161, 1261], "ζ = 1/2*": [54, 55, 58, 67, 70, 84, 124, 144, 198, 332, 439, 456, 481, 499, 513, 676, 691, 875, 917, 1160, 1282], "ζ = 3/4*": [49, 49, 52, 57, 77, 81, 121, 132, 162, 345, 435, 437, 458, 484, 513, 591, 706, 914, 940, 1161, 1246], "ζ = 1": [34, 34, 52, 52, 72, 77, 117, 117, 131, 421, 421, 424, 424, 471, 473, 473, 712, 953, 1010, 1162, 1162]}, "(ζ, ζ, 0)": {"ζ = 0": [0, 0, 0, 59, 59, 92, 116, 126, 131, 391, 417, 451, 451, 472, 474, 598, 703, 859, 961, 1162, 1231], "ζ = 1/8*": [27, 31, 47, 58, 62, 86, 130, 135, 141, 395, 401, 428, 456, 463, 529, 615, 702, 859, 948, 1164, 1249], "ζ = 1/4*": [50, 50, 57, 65, 67, 80, 144, 162, 173, 363, 375, 375, 454, 517, 586, 633, 696, 859, 922, 1167, 1285], "ζ = 3/8*": [58, 60, 63, 66, 71, 78, 154, 191, 200, 305, 321, 348, 466, 537, 624, 625, 697, 858, 901, 1171, 1314], "ζ = 1/2": [60, 63, 65, 70, 72, 73, 161, 206, 211, 258, 282, 346, 472, 531, 618, 637, 701, 858, 893, 1173, 1325]}, "(0, 0, ζ)": {"ζ = 0": [0, 0, 0, 59, 59, 92, 116, 116, 145, 391, 391, 451, 451, 472, 474, 474, 716, 961, 1004, 1162, 1162], "ζ = 1/4*": [12, 12, 22, 58, 58, 91, 116, 116, 143, 394, 394, 448, 448, 472, 475, 475, 716, 959, 1006, 1162, 1162], "ζ = 1/2*": [22, 22, 43, 56, 56, 88, 117, 117, 139, 401, 401, 441, 441, 471, 475, 475, 714, 956, 1009, 1162, 1162], "ζ = 3/4*": [30, 30, 54, 54, 60, 83, 117, 117, 134, 412, 412, 432, 432, 471, 474, 474, 712, 954, 1010, 1162, 1162], "ζ = 1": [34, 34, 52, 52, 72, 77, 117, 117, 131, 421, 421, 424, 424, 471, 473, 473, 712, 953, 1010, 1162, 1162]}}, "density_of_states": {"bin_width_cm-1": 100, "percent_of_modes": [29, 14, 1, 8, 12, 7, 8, 1, 5, 5, 0, 5, 3, 1]}, "mean_frequency_cm-1": 432, "mean_frequency_by_element_cm-1": {"Rb": 66, "Ca": 174, "H": 680}, "debye_temperature_of_the_mean_frequency_K": 829, "widest_gap_cm-1": 150, "branch_groups": [{"branches": 6, "range_cm-1": [0, 92], "kinetic_energy_percent": {"Rb": 97}}, {"branches": 3, "range_cm-1": [116, 211], "kinetic_energy_percent": {"Ca": 89}}, {"branches": 8, "range_cm-1": [258, 716], "kinetic_energy_percent": {"H": 99}}, {"branches": 2, "range_cm-1": [858, 1010], "kinetic_energy_percent": {"H": 99}}, {"branches": 2, "range_cm-1": [1160, 1325], "kinetic_energy_percent": {"H": 99}}], "zero_point_energy_meV_per_atom": 80.3, "vibrational_free_energy_meV_per_atom": {"50 K": 80, "100 K": 76, "200 K": 61, "298 K": 40, "600 K": -60, "1000 K": -244}, "vibrational_entropy_J_per_K_mol_atoms": {"50 K": 4.3, "100 K": 9.9, "200 K": 18.0, "298 K": 24.3, "600 K": 38.1, "1000 K": 49.8}, "isochoric_heat_capacity_J_per_K_mol_atoms": {"50 K": 6.4, "100 K": 9.7, "200 K": 14.2, "298 K": 17.3, "600 K": 21.9, "1000 K": 23.7}, "isochoric_specific_heat_at_298_K_J_per_g_K": 0.563, "mean_on_site_force_constant_N_per_m": {"Rb": 25, "Ca": 105, "H": 33}, "rms_displacement_along_one_axis_at_298_K_Å": {"Rb": 0.158, "Ca": 0.116, "H": 0.212}, "rms_displacement_along_one_axis_at_0_K_Å": {"Rb": 0.057, "Ca": 0.055, "H": 0.175}, "rms_displacement_by_axis_at_298_K_Å": {"Rb": {"c": 0.147, "perpendicular to c": 0.163}, "Ca": {"c": 0.127, "perpendicular to c": 0.109}, "H": {"c": 0.206, "perpendicular to c": 0.215}}}, "structure": {"cell": {"a": 4.481, "c": 14.778}, "sites": [["Rb", "4e", 0, 0, 0.3524], ["Ca", "2a", 0, 0, 0], ["H", "4c", 0, 0.5, 0], ["H", "4e", 0, 0, 0.1558]], "relaxed_in": "r²SCAN", "starting_structure": "a measured one, of the deuterated compound, from the Crystallography Open Database"}, "ground_state": {"method": "r²SCAN", "program": "dft", "energy_above_hull_meV_per_atom": 4, "magnetic_order": "none"}, "notes_on_the_results": {"notes": ["The zone's boundary is listed only where a wave doubles the cell. The softest mode there has 81% of its kinetic energy on Rb and 18% on Ca, and moves the atoms mostly perpendicular to c."]}, "run_times": {"this_property": ["r²SCAN single point, 41 runs: from 6 s (7 atoms, 72 k-points) to 22 s (21 atoms, 24 k-points) on 4 vCPUs (AMD EPYC), summing to 9.2 min.", "r²SCAN single point, 46 runs (42 atoms, 12 k-points): 7 to 14 s each on 16 vCPUs (AMD EPYC), summing to 8.5 min.", "r²SCAN DFPT permittivity and Born charges with their ground state (7 atoms, 75 k-points, further k-points of its own for the field's response): 11 s on 4 vCPUs (AMD EPYC).", "phonopy, phonon spectrum and thermal properties from given force constants (7 atoms): 3 s on 4 vCPUs (AMD EPYC).", "phonopy, phonon density of states from given force constants (7 atoms): 3 s on 4 vCPUs (AMD EPYC).", "phonopy, phonon dispersion from given force constants (7 atoms): 2 s on 4 vCPUs (AMD EPYC).", "Together these used 2.9 vCPU-hours."]}}